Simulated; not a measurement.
{"formula": "Mo2Se3S", "space_group": "P3m1", "property": "phonon spectrum", "method": {"name": "harmonic phonons by finite displacements in r²SCAN+rVV10", "program": "The DFT code for the forces and phonopy 4.13 for the interpolation, with our own scripts for the force constants and sums", "known_error": "In our tests of r²SCAN on insulators without moments, the highest optical frequency at Γ, without any longitudinal shift, was typically 1.3% from the measured one (91 crystals) and the entropy at 298 K 1.2% (62), with nine in ten within about 6 and 4%, but one soft polar mode was 30% too low."}, "notes": ["The force constants are from frozen waves at 8 distinct wavevectors, on a superlattice that is at least 11 Å across.", "The LO–TO splitting is from Born charges and ε∞ found by perturbation theory with r²SCAN.", "The sums over the modes are given whether or not the crystal survives to each temperature, and leave out anharmonicity and thermal expansion.", "An instability between the calculated wavevectors could be missed, as could a weak one to a uniform strain.", "The Debye temperature is that of a Debye spectrum with the same mean frequency, and can lie far from the usual one, which rests on the sound waves.", "The dispersion's lines are in the reciprocal axes of the conventional cell, and run from Γ up to the wave that doubles the primitive cell. A point with * is interpolated, which is least sure for the lowest branches, and can make a real mode imaginary. At ζ = 0 the longitudinal modes have their shift for that direction."], "caution": "Some of these results are doubtful; see the notes after them.", "structure": {"cell": {"a": 3.271, "c": 12.923}, "sites": [["Mo", "1a", 0, 0, 0], ["Mo", "1b", "1/3", "2/3", 0.4902], ["Se", "1a", 0, 0, 0.361], ["Se", "1a", 0, 0, 0.6193], ["Se", "1b", "1/3", "2/3", 0.8699], ["S", "1b", "1/3", "2/3", 0.117]], "relaxed_in": "r²SCAN+rVV10", "starting_structure": "a calculated one from the Open Quantum Materials Database"}, "values": {"has_imaginary_modes": false, "highest_frequency_cm-1": 438, "optical_frequencies_at_gamma_cm-1": [26, 26, 46, 170, 170, 206, 206, 246, 290, 290, 294, 347, 347, 357, 437], "frequencies_at_zone_boundary_cm-1": {"A": [17, 17, 19, 19, 31, 34, 170, 170, 206, 206, 246, 290, 290, 294, 347, 347, 358, 438], "M": [113, 125, 139, 150, 163, 186, 187, 209, 227, 230, 241, 278, 286, 300, 302, 333, 347, 375], "L": [113, 125, 141, 148, 163, 186, 187, 209, 227, 230, 241, 278, 286, 300, 302, 333, 347, 375]}, "dispersion_cm-1": {"(ζ, 0, 0)": {"ζ = 0": [0, 0, 0, 26, 26, 46, 170, 170, 206, 206, 246, 290, 292, 294, 347, 348, 357, 437], "ζ = 1/8*": [32, 49, 51, 58, 76, 82, 173, 183, 210, 219, 239, 287, 291, 295, 346, 349, 350, 426], "ζ = 1/4*": [76, 83, 88, 96, 133, 144, 179, 204, 218, 226, 238, 277, 291, 298, 330, 342, 353, 399], "ζ = 3/8*": [107, 118, 118, 128, 160, 179, 185, 212, 223, 227, 243, 276, 288, 300, 310, 336, 350, 379], "ζ = 1/2": [113, 125, 139, 150, 163, 186, 187, 209, 227, 230, 241, 278, 286, 300, 302, 333, 347, 375]}, "(ζ, ζ, 0)": {"ζ = 0": [0, 0, 0, 26, 26, 46, 170, 170, 206, 206, 246, 290, 292, 294, 347, 348, 357, 437], "ζ = 1/6": [87, 95, 105, 115, 139, 152, 185, 207, 222, 225, 241, 273, 292, 299, 323, 342, 352, 390], "ζ = 1/4*": [128, 134, 137, 150, 154, 166, 200, 209, 217, 236, 254, 265, 285, 301, 304, 342, 347, 363], "ζ = 1/3": [129, 146, 151, 154, 168, 179, 200, 211, 212, 233, 253, 270, 280, 294, 308, 340, 347, 352], "ζ = 1/2": [113, 125, 139, 150, 163, 186, 187, 209, 227, 230, 241, 278, 286, 300, 302, 333, 347, 375]}, "(0, 0, ζ)": {"ζ = 0": [0, 0, 0, 26, 26, 46, 170, 170, 206, 206, 246, 290, 290, 294, 347, 347, 358, 438], "ζ = 1/8*": [5, 5, 9, 26, 26, 45, 170, 170, 206, 206, 246, 290, 290, 294, 347, 347, 358, 438], "ζ = 1/4*": [10, 10, 17, 24, 24, 43, 170, 170, 206, 206, 246, 290, 290, 294, 347, 347, 358, 438], "ζ = 3/8*": [14, 14, 22, 22, 25, 38, 170, 170, 206, 206, 246, 290, 290, 294, 347, 347, 358, 438], "ζ = 1/2": [17, 17, 19, 19, 31, 34, 170, 170, 206, 206, 246, 290, 290, 294, 347, 347, 358, 438]}}, "density_of_states": {"bin_width_cm-1": 25, "percent_of_modes": [0, 2, 3, 4, 7, 10, 7, 7, 12, 9, 4, 12, 6, 10, 5, 2, 1, 0]}, "mean_frequency_cm-1": 226, "mean_frequency_by_element_cm-1": {"Mo": 236, "Se": 192, "S": 308}, "debye_temperature_of_the_mean_frequency_K": 434, "widest_gap_cm-1": 8, "branch_groups": [{"branches": 11, "range_cm-1": [0, 256], "kinetic_energy_percent": {"Se": 68, "Mo": 25}}, {"branches": 7, "range_cm-1": [264, 438], "kinetic_energy_percent": {"Mo": 46, "S": 32, "Se": 22}}], "zero_point_energy_meV_per_atom": 42.1, "vibrational_free_energy_meV_per_atom": {"50 K": 42, "100 K": 40, "200 K": 26, "298 K": 3, "600 K": -109, "1000 K": -316}, "vibrational_entropy_J_per_K_mol_atoms": {"50 K": 1.8, "100 K": 7.1, "200 K": 18.3, "298 K": 26.7, "600 K": 43.2, "1000 K": 55.7}, "isochoric_heat_capacity_J_per_K_mol_atoms": {"50 K": 4.1, "100 K": 11.8, "200 K": 19.8, "298 K": 22.3, "600 K": 24.3, "1000 K": 24.7}, "isochoric_specific_heat_at_298_K_J_per_g_K": 0.291, "mean_on_site_force_constant_N_per_m": {"Mo": 368, "Se": 193, "S": 192}, "rms_displacement_along_one_axis_at_298_K_Å": {"Mo": 0.067, "Se": 0.075, "S": 0.077}, "rms_displacement_along_one_axis_at_0_K_Å": {"Mo": 0.032, "Se": 0.037, "S": 0.045}, "rms_displacement_by_axis_at_298_K_Å": {"Mo": {"c": 0.077, "perpendicular to c": 0.061}, "Se": {"c": 0.08, "perpendicular to c": 0.072}, "S": {"c": 0.081, "perpendicular to c": 0.075}}}, "ground_state": {"method": "r²SCAN+rVV10", "program": "dft", "energy_above_hull_meV_per_atom": 7, "magnetic_order": "none"}, "notes_on_the_results": {"notes": ["The optical frequencies at Γ are without the shift of the longitudinal modes, which takes none above the highest.", "The zone's boundary is listed only where a wave doubles the cell. The softest mode there has 62% of its kinetic energy on Se and 38% on Mo, and moves the atoms mostly perpendicular to c.", "The displacements are rough, since they rest on long waves that slide layers, chains or molecules past one another.", "The remaining notes are on the crystal's structure and ground state.", "At its size, the gap in r²SCAN+rVV10 is typically 20 to 40% too narrow, by our tests, and can be under half the real one."]}, "run_times": {"this_property": ["r²SCAN+rVV10 single point, 70 runs: from 15 s (6 atoms, 648 k-points) to 3.6 min (36 atoms, 108 k-points) on 16 vCPUs, summing to 73 min.", "r²SCAN DFPT permittivity and Born charges with their ground state (6 atoms, 225 k-points, further k-points of its own for the field's response): 12 s on 16 vCPUs (AMD EPYC).", "phonopy, phonon spectrum and thermal properties from given force constants (6 atoms): 2 s on 4 vCPUs (AMD EPYC).", "phonopy, phonon density of states from given force constants (6 atoms): 2 s on 4 vCPUs (AMD EPYC).", "phonopy, phonon dispersion from given force constants (6 atoms): 2 s on 4 vCPUs (AMD EPYC).", "Together these used 20 vCPU-hours."]}}